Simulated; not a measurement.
{"formula": "Zr2Pd3Au", "space_group": "P4mm", "property": "Mössbauer parameters", "of": {"nucleus": "197Au"}, "method": {"name": "r²SCAN", "program": "dft", "known_error": "Those of linear gold(I) were 11 to 38% too small, and those of square-planar gold(III) up to 1.9 mm/s off, most of all where the measured one is near zero."}, "notes": ["Spin–orbit coupling is left out, which can move the gradients at and beside Au. In our tests it moved some heavy elements' by next to nothing, and Bi's in Bi₂Se₃ by over half.", "The line was fitted to shifts from −1.47 to +2.45 mm/s, so one outside that range may be further off."], "values": {"sites": {"Au": {"isomer_shift_mm_per_s": null, "quadrupole_splitting_mm_per_s": -1.91, "Vzz_1e21_V_per_m2": -18.0, "asymmetry": 0, "Vzz_axis": "along c (along its bonds to Pd and Zr)"}}}, "structure": {"cell": {"a": 3.486, "c": 8.663}, "sites": [["Zr", "1a", 0, 0, 0], ["Zr", "1b", 0.5, 0.5, 0.4883], ["Pd", "1a", 0, 0, 0.3294], ["Pd", "1a", 0, 0, 0.6542], ["Pd", "1b", 0.5, 0.5, 0.1546], ["Au", "1b", 0.5, 0.5, 0.8262]], "relaxed_in": "r²SCAN", "starting_structure": "a calculated one from the Open Quantum Materials Database"}, "ground_state": {"method": "r²SCAN", "program": "dft", "energy_above_hull_meV_per_atom": 0, "magnetic_order": "none"}, "notes_on_the_results": {"notes": ["The parameters are for atoms at rest. Velocities are for the γ ray of 77.3 keV. The splitting has the sign of eQVzz, for the ground level's tabulated quadrupole moment Q of +547 mb (Stone, IAEA, INDC(NDS)-0833, 2021).", "At Au the isomer shift comes out as +4.94 mm/s.", "By Löwdin's projections in the DFT code, Au's d orbitals hold 9.57 electrons, and dxy + dx²−y² − (dxz + dyz)/2 − dz² is +0.03, with z along the axis of Vzz. These counts move charge from anions to cations, so they compare only between sites with like neighbours, and to about 0.03 electron. A positive imbalance makes Vzz more positive, but uneven p orbitals, which aren't counted, often outweigh it.", "The isomer shift is against a source in Pt, from the density at the nucleus by a straight line that is fitted to the measured shifts of 12 sites. It misses those by nearly a fifth of their range, so the shift isn't given as a value."]}, "run_times": {"this_property": ["r²SCAN single point with electric field gradients (6 atoms, 3,888 k-points): 88 s on 4 vCPUs (Intel Xeon).", "r²SCAN single point with electric field gradients on a coarser k-mesh as a check (6 atoms, 1,620 k-points): 28 s on 4 vCPUs (Intel Xeon).", "r²SCAN single point (6 atoms, 784 k-points): 22 s on 4 vCPUs (AMD EPYC).", "Together these used 9.2 vCPU-minutes."]}}